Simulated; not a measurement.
{"formula": "Ca3Ag8Zn3", "space_group": "Immm", "property": "plasma frequency and Fermi velocity", "method": {"name": "r²SCAN", "program": "The DFT code and BoltzTraP2 26.3.1", "known_error": "In our tests on 28 metals, its plasma frequencies missed the measured ones by 13% in the median and were mostly too high, most of all in the magnets Fe and FeSn, at 1.7 and 2.6 times the measured."}, "notes": ["BoltzTraP2 interpolated the bands from 13202 irreducible k-points. The sums over the Fermi surface are at 300 K, without spin–orbit coupling. The plasma frequency is Drude's, unscreened. All electrons are taken to have one mean free path λ, which isn't calculated. Correlations that make electrons heavier are left out."], "values": {"plasma_frequency_eV": 4.95, "rms_fermi_velocity_1e5_m_per_s": 6.85, "resistivity_times_mean_free_path_1e-16_ohm_m2": 15.0, "lowest_plasma_frequency_eV": 4.57, "highest_plasma_frequency_eV": 5.56, "resistivity_times_mean_free_path_along_best_axis_1e-16_ohm_m2": 12.5, "resistivity_times_mean_free_path_along_worst_axis_1e-16_ohm_m2": 16.8}, "structure": {"cell": {"a": 4.55, "b": 9.626, "c": 13.15}, "sites": [["Ca", "2a", 0, 0, 0], ["Ca", "4i", 0, 0, 0.3047], ["Ag", "8l", 0, 0.287, 0.1173], ["Ag", "8l", 0, 0.356, 0.3261], ["Zn", "2d", 0.5, 0, 0.5], ["Zn", "4h", 0, 0.2115, 0.5]], "relaxed_in": "r²SCAN", "starting_structure": "a calculated one from the Alexandria database"}, "ground_state": {"method": "r²SCAN", "program": "dft", "energy_above_hull_meV_per_atom": 40, "magnetic_order": "none"}, "notes_on_the_results": {"notes": ["The plasma frequency is 5.56 eV along a, 4.65 along b and 4.57 along c, with a root mean square of 4.95. On their own k-mesh, these sums have 0.41 states per eV and atom at the Fermi level.", "The resistivity times λ is 12.5 × 10⁻¹⁶ Ω m² along a, 16.6 along b and 16.8 along c, with a harmonic mean of 15.0."]}, "run_times": {"this_property": ["r²SCAN single point with band energies, 39 runs (14 atoms, 160 k-points): from 8 s (bands at 54 k-points) to 2.5 min (bands at 776 k-points) on 16 vCPUs, summing to 29 min.", "BoltzTraP2, band interpolation and Boltzmann transport, 5 runs (14 atoms, 8 bands): from 7 s (54 irreducible k-points) to 36 s (2,349 irreducible k-points) on 4 vCPUs (AMD EPYC), summing to 70 s.", "BoltzTraP2, band interpolation and Boltzmann transport, 2 runs (14 atoms, 8 bands): 2.3 min (6,336 irreducible k-points) and 14 min (13,202 irreducible k-points) on 32 vCPUs (AMD EPYC).", "Together these used 16 vCPU-hours."]}}